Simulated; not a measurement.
{"material": "amorphous Si₆₂Ge₂₉Ca₉ oxide", "family": "silicate glasses and oxynitrides", "design": {"base": "Si", "second": "Ca", "second_percent": 9, "third": "Ge", "third_percent": 29, "fourth": null, "fourth_percent": 0, "nitrogen": 0}, "nominal_atomic_percent": {"Ca": 3.09, "Ge": 9.97, "O": 65.64, "Si": 21.31}, "method": "One cell of this glass, which learned potentials quenched from the melt and DFT then relaxed. One cell's values scatter about the glass's. Springs kept the hot anions from pairing. So fast a quench leaves more disorder than a real glass has, and the composition may really crystallise or unmix. VASP then calculated the cells in r²SCAN+rVV10 at one k-point, without spin. A cell counts as relaxed if no force is over 0.15 eV/Å. A learned potential proposes how the ions follow a strain or a field, and directions in which it slides are pinned. That can leave one cell's modulus a fifth too high. The moduli are Voigt's averages, an upper bound. Neighbours are counted within 1.32 times the cation's usual distance to its three nearest anions, and their means are over the cations. The mean bond length averages each kind of bond's median. The formation energy is from the elements' crystals and molecules, whose runs had their own cutoff and k-meshes, with no correction. The electrons' responses are plain r²SCAN's. The spectrum is of independent electrons on a finer mesh, with the empty bands raised by HSE06's shift. Tauc's line is fitted where α is 30,000 to 200,000 per cm, and no gap is given where it ends well below the cells' lowest transitions. The index is at 633 nm, from ε∞ in a finite field, with that spectrum's dispersion.", "check_against_measurements": {"summary": "Against measurements on dense films and bulk glasses of oxides and oxynitrides, this method's mean error, and its root-mean-square error in a change, were: density 1% low and 5% (45 cases); Young's modulus 18% low and 21% (29 cases); index 1% high and 3% (34 cases); dielectric constant κ 3% low and 37% (76 cases); Tauc gap 13% low and 23% (31 cases, and 1 with no value). Over amorphous materials of all sorts, they were 1% high and 2% for 50 bond lengths, and 1% high and 13% for 53 coordination numbers. No formation energy or thermal conductivity was compared.", "properties": {"density": {"bar": "met", "least_change_taken_as_resolved": "12%"}, "Young's modulus": {"bar": "missed, with an error in a change of 21% (23% among films), against a bar of 11% and 64% for predicting no change", "least_change_taken_as_resolved": "26%"}, "refractive index": {"bar": "missed, with an error in a change of 4.1% among films, against a bar of 3.5% and 19% for predicting no change", "least_change_taken_as_resolved": "7%"}, "dielectric constant κ": {"bar": "missed, with an error in a change of 37% (45% among films), against a bar of 15% and 90% for predicting no change", "least_change_taken_as_resolved": "57%"}, "Tauc gap": {"bar": "missed, with an error in a change of 23%, against a bar of 9% and 39% for predicting no change", "least_change_taken_as_resolved": "26%"}, "mean bond length": {"bar": "missed, with an error in a change of 2.7% among films, against a bar of 2% and 22% for predicting no change", "least_change_taken_as_resolved": "4%"}, "mean coordination number": {"bar": "missed, with an error in a change of 13% (15% among films), against a bar of 10% and 69% for predicting no change", "least_change_taken_as_resolved": "17%"}}}, "atoms_in_the_cell": {"Ca": 3, "Ge": 10, "O": 65, "Si": 21}, "density_g_per_cm3": 2.882, "youngs_modulus_gpa": 60.165, "mean_coordination": 4.176, "mean_bond_length_angstrom": 1.756, "formation_energy_ev_per_atom": -2.624, "bulk_modulus_gpa": 32.53, "shear_modulus_gpa": 25.242, "failures": [], "structure_from_the_learned_potential": {"cubic_cell_side_angstrom": 11.364, "positions_angstrom": {"Ca": [[10.589, 2.966, 9.837], [5.004, 6.092, 8.513], [3.924, 3.942, 6.619]], "Ge": [[2.94, 8.148, 10.974], [8.643, 10.386, 4.844], [3.823, 5.372, 3.357], [0.234, 2.586, 5.144], [3.396, 10.115, 2.902], [0.622, 9.153, 1.604], [8.436, 5.368, 10.231], [7.489, 7.597, 5.625], [7.791, 11.362, 2.132], [10.224, 9.381, 8.79]], "O": [[11.247, 1.46, 6.427], [10.511, 10.69, 7.688], [8.568, 11.024, 0.628], [8.432, 3.99, 9.103], [3.596, 11.163, 1.512], [1.886, 9.28, 2.791], [5.971, 8.655, 9.024], [2.892, 6.823, 9.831], [0.866, 5.753, 1.881], [3.8, 9.459, 10.201], [3.843, 10.875, 7.007], [7.172, 6.558, 9.677], [7.939, 10.016, 3.273], [8.562, 8.867, 8.675], [7.627, 0.108, 5.753], [9.727, 6.35, 9.527], [5.488, 1.563, 6.319], [11.108, 6.127, 4.278], [4.858, 9.195, 2.755], [7.885, 6.357, 4.387], [8.654, 8.865, 5.722], [6.15, 0.614, 2.014], [10.499, 1.134, 10.831], [7.789, 2.231, 7.349], [4.109, 6.223, 6.468], [6.396, 7.251, 2.133], [1.719, 3.254, 1.943], [3.138, 3.955, 4.165], [5.532, 5.314, 3.642], [7.486, 2.561, 4.748], [6.609, 2.296, 9.729], [4.012, 7.605, 0.879], [3.25, 4.575, 8.721], [7.122, 7.117, 7.253], [10.325, 10.827, 4.99], [0.723, 5.476, 8.902], [1.314, 10.553, 6.144], [5.895, 11.133, 10.021], [3.119, 6.798, 4.043], [10.923, 7.992, 2.34], [8.816, 1.099, 3.023], [3.102, 8.652, 5.909], [3.947, 2.024, 2.663], [6.037, 9.133, 0.293], [10.503, 6.019, 6.913], [9.796, 4.274, 0.034], [4.344, 1.414, 8.747], [8.34, 3.552, 2.386], [4.695, 1.671, 0.059], [5.975, 7.813, 4.737], [1.538, 6.58, 6.136], [11.311, 8.06, 8.425], [1.806, 4.611, 11.018], [5.982, 4.17, 7.886], [11.133, 10.637, 1.355], [3.423, 5.167, 1.678], [9.611, 5.788, 2.19], [0.676, 4.128, 5.834], [3.375, 10.868, 4.455], [7.638, 5.276, 0.453], [10.365, 9.86, 10.426], [1.481, 1.91, 4.102], [1.332, 8.521, 0.109], [10.124, 2.979, 4.272], [2.942, 2.008, 6.602]], "Si": [[5.425, 9.623, 10.221], [10.146, 11.104, 0.105], [3.028, 7.067, 5.676], [10.989, 6.415, 2.693], [10.901, 6.484, 8.434], [7.084, 1.608, 6.023], [7.356, 7.843, 8.698], [5.364, 1.307, 9.978], [0.25, 5.703, 5.744], [1.917, 4.704, 1.255], [2.88, 10.235, 5.879], [2.582, 2.709, 3.221], [4.101, 1.111, 7.156], [8.877, 4.652, 1.329], [8.686, 2.588, 3.641], [7.106, 3.217, 8.466], [4.644, 1.049, 1.551], [6.44, 6.66, 3.639], [2.197, 5.332, 9.593], [11.216, 11.188, 6.311], [5.345, 8.303, 1.502]]}}, "structure_relaxed_by_dft": {"cubic_cell_side_angstrom": 11.258, "positions_angstrom": {"Ca": [[10.607, 2.964, 9.679], [4.976, 6.03, 8.418], [3.921, 3.886, 6.496]], "Ge": [[2.904, 8.077, 10.902], [8.564, 10.281, 4.763], [3.776, 5.309, 3.257], [0.235, 2.572, 5.158], [3.391, 10.018, 2.908], [0.603, 9.102, 1.635], [8.374, 5.303, 10.13], [7.495, 7.471, 5.572], [7.715, 11.233, 2.104], [10.152, 9.313, 8.76]], "O": [[11.136, 1.477, 6.461], [10.38, 10.62, 7.655], [8.501, 11.014, 0.586], [8.413, 3.972, 8.941], [3.555, 11.04, 1.484], [1.88, 9.177, 2.818], [5.895, 8.586, 8.908], [2.854, 6.736, 9.771], [0.829, 5.72, 1.8], [3.746, 9.391, 10.112], [3.798, 10.771, 7.008], [7.101, 6.51, 9.625], [7.873, 9.845, 3.193], [8.478, 8.838, 8.653], [7.46, 0.041, 5.659], [9.653, 6.34, 9.463], [5.375, 1.577, 6.259], [10.99, 6.033, 4.203], [4.879, 9.133, 2.769], [7.855, 6.197, 4.354], [8.647, 8.754, 5.645], [6.088, 0.622, 2.007], [10.488, 1.175, 10.726], [7.718, 2.126, 7.287], [4.082, 6.146, 6.369], [6.379, 7.151, 2.105], [1.622, 3.191, 1.916], [3.041, 3.934, 4.11], [5.481, 5.201, 3.58], [7.374, 2.534, 4.711], [6.555, 2.341, 9.654], [3.976, 7.549, 0.923], [3.257, 4.513, 8.611], [7.128, 7.018, 7.205], [10.229, 10.779, 4.954], [0.718, 5.398, 8.747], [1.295, 10.45, 6.12], [5.838, 11.071, 9.921], [3.102, 6.749, 3.942], [10.767, 7.947, 2.337], [8.733, 1.01, 3.095], [3.122, 8.59, 5.807], [3.882, 2.004, 2.658], [6.006, 9.057, 0.281], [10.36, 6.018, 6.825], [9.727, 4.225, 11.257], [4.265, 1.47, 8.69], [8.281, 3.432, 2.342], [4.628, 1.713, 0.072], [5.965, 7.698, 4.703], [1.512, 6.579, 6.048], [11.254, 8.013, 8.36], [1.724, 4.486, 10.855], [5.967, 4.143, 7.738], [11.042, 10.616, 1.42], [3.373, 5.065, 1.58], [9.464, 5.728, 2.134], [0.685, 4.115, 5.83], [3.362, 10.831, 4.436], [7.509, 5.101, 0.422], [10.318, 9.776, 10.398], [1.421, 1.849, 4.081], [1.296, 8.456, 0.137], [10.016, 2.96, 4.293], [2.831, 1.992, 6.547]], "Si": [[5.371, 9.558, 10.113], [10.099, 11.062, 0.13], [3.014, 7.011, 5.578], [10.842, 6.359, 2.633], [10.802, 6.448, 8.343], [6.972, 1.556, 5.961], [7.299, 7.784, 8.636], [5.31, 1.354, 9.897], [0.235, 5.678, 5.681], [1.845, 4.624, 1.198], [2.859, 10.161, 5.843], [2.5, 2.661, 3.193], [4.006, 1.12, 7.117], [8.779, 4.547, 1.293], [8.603, 2.531, 3.642], [7.078, 3.191, 8.352], [4.585, 1.049, 1.541], [6.415, 6.536, 3.607], [2.177, 5.252, 9.472], [11.101, 11.105, 6.292], [5.338, 8.23, 1.509]]}}, "run_times": ["melt and quench on the learned potential PET-MAD-S 1.6 (with VASP's single points, to correct its pressure), 6 runs (99 to 102 atoms): 7,404 to 17,343 s each on 4 vCPUs (AMD EPYC).", "r²SCAN+rVV10 relaxation in VASP, 6 runs (99 to 102 atoms): 667 to 1,685 s each on 16 vCPUs (AMD EPYC, Intel Xeon).", "r²SCAN response to a field in VASP, 4 runs (99 to 102 atoms): 1,419 to 3,426 s each on 16 vCPUs (AMD EPYC, Intel Xeon).", "r²SCAN+rVV10 force constants in VASP, 4 runs (99 to 102 atoms): 1,470 to 1,972 s each on 16 vCPUs (AMD EPYC).", "r²SCAN+rVV10 elastic constants in VASP, 6 runs (99 to 102 atoms): 1,557 to 3,550 s each on 16 vCPUs (AMD EPYC, Intel Xeon).", "HSE06 levels in VASP, 4 runs (99 to 102 atoms): 158 to 360 s each on 16 vCPUs (AMD EPYC).", "r²SCAN optical spectrum in VASP, 4 runs (99 to 102 atoms): 928 to 1,260 s each on 16 vCPUs (AMD EPYC).", "r²SCAN response to a field in VASP (again, by damped steps, as the Born charges had missed their sum rule) (99 atoms): 3,709 s on 16 vCPUs (AMD EPYC)."]}